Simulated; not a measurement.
{"formula": "(HCl)(HI)", "space_group": "Cm", "property": "refractive index and optical absorption", "method": {"name": "r²SCAN+rVV10 by independent particles, moved to HSE06's gap, without excitons, local fields, phonons or spin–orbit coupling", "program": "dft", "known_error": "In our tests on three crystals of molecules or rare-gas atoms the refractive index was 6 to 9% too high, partly because their relaxed cells are denser than the measured ones."}, "notes": ["If p, d or f levels of I form a band edge, spin–orbit coupling mixes them, which can brighten a weak or forbidden transition, though not one that parity forbids, and can shrink the spread between polarisations.", "The onsets rest on HSE06's gap, which is too narrow in such crystals, and leave out excitons, which lower a real edge and so take back much of that error, or reverse it. In our two tests, that gap lay 0.3 and 0.4 eV above the measured edge of absorption.", "The remaining notes are on the crystal's structure and ground state.", "In a crystal of molecules, the gap in r²SCAN+rVV10 was typically 35 to 45% narrower than by G₀W₀ in our tests.", "With spin–orbit coupling a gap in r²SCAN+rVV10 is usually too narrow, so it needn't be nearer the real one than the gap without."], "caution": "Some of these results are doubtful; see the notes after them.", "values": {"refractive_index_at_long_wavelengths": 1.72, "electronic_permittivity": 2.95, "refractive_index_at_589_nm": 1.75, "refractive_index_at_589_nm_by_polarisation": {"along b": 1.63, "at 17° from c": 1.79, "at 17° from a": 1.83}, "birefringence_at_long_wavelengths": 0.185, "birefringence_at_589_nm": 0.2, "abbe_number": 33, "onset_of_direct_absorption_at_1_per_μm_eV": 5.58, "onset_above_band_gap_eV": 0.65, "onset_of_direct_absorption_at_10_per_μm_eV": 6.27, "direct_absorption_at_589_nm_per_μm": 0, "efficiency_of_an_ideal_solar_cell_0.5_μm_thick_by_direct_absorption_percent": 0.0}, "structure": {"cell": {"a": 5.521, "b": 6.43, "c": 5.378, "beta": 89.85}, "sites": [["H", "2a", 0, 0, 0], ["H", "2a", 0.1379, 0, 0.4746], ["I", "2a", 0.3502, 0, 0.6849], ["Cl", "2a", 0.8255, 0, 0.165]], "relaxed_in": "r²SCAN+rVV10", "starting_structure": "a calculated one from the Alexandria database"}, "ground_state": {"method": "r²SCAN+rVV10", "program": "dft", "energy_above_hull_meV_per_atom": 19, "magnetic_order": "none"}, "notes_on_the_results": {"notes": ["Every transition is moved up by 0.68 eV, which makes the least direct gap 5.28 eV, as in HSE06. The band gap in HSE06 is 4.93 eV, and without phonons nothing is absorbed between the two.", "The transition across r²SCAN+rVV10's least direct gap, at Γ, is weak: its Kane energy 2|p|²/m is 0.84 eV, as a mean over polarisations. The first transition at that point whose mean Kane energy is 1 eV or more lies 0.58 eV higher.", "Direct absorption that is under 1 per μm, but can still matter in a thick piece, begins at the least direct gap of 5.28 eV.", "Some polarisation reaches 1 per μm at 5.32 eV, and at 5.94 eV all of them do, a spread of 0.62 eV. The first polarisation lies along b and the last at 44° from c, 90° apart.", "Up to 12 eV, the mean ε₂, smoothed by 0.1 eV, has peaks of 7.0 at 7.3 eV, 3.9 at 8.8 eV and 4.4 at 9.9 eV.", "Spin–orbit coupling, which is left out, narrows the least direct gap by 0.16 eV, and may move the onsets by as much."]}, "run_times": {"this_property": ["HSE06 single point with band energies (4 atoms, 63 k-points, bands at 5 k-points): 9 s on 16 vCPUs (Intel Xeon).", "r²SCAN+rVV10 single point with independent-particle optics (4 atoms, 192 k-points, 48-point k-mesh for the optics, 32 bands, k·p interpolation between the k-points): 33 s on 4 vCPUs (Intel Xeon).", "r²SCAN+rVV10 single point with independent-particle optics (4 atoms, 192 k-points, 1 k-point for the optics, 11 empty bands): 22 s on 4 vCPUs (Intel Xeon).", "Together these used 6.1 vCPU-minutes."]}}